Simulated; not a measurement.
{"formula": "Ti3Pt4Bi2Sb2", "space_group": "I-42m", "property": "dielectric response", "method": {"name": "r²SCAN perturbation theory, at 0 K", "program": "dft", "known_error": "In our tests of r²SCAN on salts of Pb or Bi, without spin–orbit coupling, the static permittivity was typically 17% from the measured one and up to 68% (12 crystals), and the electronic permittivity was typically 26% too low where it was over 10 (6 crystals)."}, "notes": ["The indices and the reflectance, at normal incidence, hold well below the gap and above the vibrations, and the polarisability is by Clausius and Mossotti's relation. A single permittivity is a mean over directions, and the single index and the reflectance follow from the mean electronic permittivity. The principal indices are listed lowest first, and the birefringence is their spread.", "Tensors have x along a and y in the plane of a and b, and a Born tensor is that of the atom at its site's listed position, with a row for each direction of the field. An element's sites are numbered in the structure's order.", "The listed frequencies are harmonic, at Γ and transverse, with each degenerate set given once. Stability away from Γ wasn't calculated.", "The static permittivity is for a cell that keeps its shape, so it leaves out any part from a piezoelectric strain."], "caution": "Some of these results are doubtful; see the notes after them.", "structure": {"cell": {"a": 6.258, "c": 12.417}, "sites": [["Ti", "2a", 0, 0, 0], ["Ti", "4d", 0, 0.5, 0.25], ["Pt", "8i", 0.2304, 0.2304, 0.1356], ["Bi", "4c", 0, 0.5, 0], ["Sb", "4e", 0, 0, 0.2688]], "relaxed_in": "r²SCAN", "starting_structure": "a calculated one from the Open Quantum Materials Database"}, "values": {"static_permittivity": 24.1, "electronic_permittivity": 20.3, "ionic_permittivity": 3.8, "refractive_index": 4.51, "principal_refractive_indices": [4.483, 4.522, 4.522], "birefringence": 0.039, "reflectance_below_the_gap": 0.406, "electronic_polarisability_Å3_per_formula_unit": 50.2, "static_permittivity_tensor": [[24.2, 0, 0], [0, 24.2, 0], [0, 0, 24.1]], "electronic_permittivity_tensor": [[20.4, 0, 0], [0, 20.4, 0], [0, 0, 20.1]], "born_charges_e": [{"site": "Ti1", "mean": 2.62, "tensor": [[2.81, 0, 0], [0, 2.81, 0], [0, 0, 2.26]]}, {"site": "Ti2", "mean": 2.37, "tensor": [[2.19, 0.2, 0], [-0.2, 2.19, 0], [0, 0, 2.74]]}, {"site": "Pt", "mean": -3.65, "tensor": [[-3.64, 0.11, 0.11], [0.11, -3.64, 0.11], [-0.45, -0.45, -3.68]]}, {"site": "Bi", "mean": 1.61, "tensor": [[2.07, 0, 0], [0, 1.46, 0], [0, 0, 1.31]]}, {"site": "Sb", "mean": 2.01, "tensor": [[1.92, 0.2, 0], [0.2, 1.92, 0], [0, 0, 2.19]]}], "infrared_active_frequencies_cm-1": [76, 82, 110, 118, 134, 134, 164, 169, 186, 218, 228, 249, 252, 263], "permittivity_that_each_adds": [0.01, 0.0, 0.03, 0.01, 0.26, 0.34, 0.03, 0.23, 0.99, 0.58, 1.01, 0.04, 0.24, 0.03], "other_optical_frequencies_cm-1": [88, 95, 114, 136, 156, 179, 247], "highest_polar_longitudinal_frequency_cm-1": 264}, "ground_state": {"method": "r²SCAN", "program": "dft", "energy_above_hull_meV_per_atom": 16, "magnetic_order": "none"}, "notes_on_the_results": {"notes": ["The k-mesh may be coarse for the vibrations. It wasn't refined further, since a small error in their forces would change the static permittivity by under 4%.", "The least direct gap is only 1.12 eV in r²SCAN, whose gaps are usually too narrow, and spin–orbit coupling is left out, so the electronic permittivity and the figures that follow from it may be far off.", "Of the 3.80 that the ions add to the mean permittivity, 1.01 comes from the vibration at 228 cm⁻¹ (kinetic energy 84% Ti), 0.99 from that at 186 cm⁻¹ (55% Sb and 37% Pt) and 0.58 from that at 218 cm⁻¹ (90% Ti and 10% Pt). The lowest vibration that adds 0.1 or more is at 134 cm⁻¹ (61% Pt and 33% Bi), and adds 0.26. The polar vibrations' mean frequency, weighted by what each adds and taken over inverse squares, is 186 cm⁻¹.", "The lowest optical vibration's kinetic energy is 55% Bi, 34% Pt and 10% Sb, and the highest one's 79% Ti and 18% Sb.", "The remaining notes are on the crystal's structure and ground state.", "Without spin–orbit coupling, a narrow gap in r²SCAN of a compound of Sb, Te, Hg or Tl can be too wide as well as too narrow."]}, "run_times": {"this_property": ["r²SCAN DFPT Γ-point phonons, permittivity and Born charges with their ground state (11 atoms, 5×5×5 k-mesh, further k-points of its own for the field's response): 1.7 min on 16 vCPUs (Intel Xeon)."]}}